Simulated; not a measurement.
{"formula": "NaBS2O8", "space_group": "P2/c", "property": "point defect", "of": {"defect": "Be on B's site"}, "method": {"name": "r²SCAN supercell at one k-point, searched from several starting structures in PBEsol, corrected for its size, and set against HSE06's band edges", "program": "VASP 6.6.1, with our DFT code for the band edges and the permittivity, and pydefect 0.10.1 for the correction", "known_error": "Twenty-four acceptors' levels were 0.26 eV from measured ones on average, and mostly too deep, and localised holes were up to 0.8 eV too deep; formation energies were 0.5 eV off for Schottky and Frenkel pairs, nearly all in halides, and a like calculation of neutral oxygen vacancies was 0.8 eV off."}, "notes": ["Charges from +1 to −1 were calculated, in a supercell of 96 atoms whose images lie 11.0 Å apart. There, at one mean-value k-point, away from Γ, VASP relaxed ten defect structures with PBEsol, and then, with r²SCAN, the best at each charge that the defect held. A relaxation stops, often at its first step in the second functional, once it is predicted to gain under 4 meV more in the first or 8 meV in the second, and that gain is counted. One that runs out of steps may have up to 50 meV left. The size correction (after Kumagai and Oba) uses a static permittivity of 3.4 to 5.9 by axis.", "The remaining notes are on the crystal's structure and ground state.", "The gap in r²SCAN is typically 20 to 30% too narrow, by our tests."], "caution": "Some of these results are doubtful; see the notes after them.", "values": {"host_band_gap_eV": 8.24, "stable_charges": [0, -1], "further_charges_may_be_stable": true, "transition_levels": [{"charges": "0/-1", "above_valence_band_eV": 2.46, "below_conduction_band_eV": 5.79, "kind": "hole localised at the defect"}], "formation_energy_with_fermi_level_at_valence_band_top_eV": {"0": 1.0, "-1": 3.46}, "formation_energy_with_fermi_level_in_mid_gap_eV": -0.67, "growth_for_these_energies": {"favours_the_defect": "most", "chemical_potentials_from_elements_at_0_K_eV": {"Be": -5.58, "B": -4.71}, "in_equilibrium_with": ["O₂ gas at 1000 K and 1 bar", "solid Na₂S₂O₇ from the Materials Project", "solid BeSO₄ from the Materials Project"]}, "unpaired_electrons": {"0": 1, "-1": 0}, "capture_of_a_carrier": {"charge_before": 0, "captures": "electron", "zero_phonon_line_eV": 5.79, "relaxation_energy_eV": 1.5, "mean_phonon_energy_meV": 92, "huang_rhys_factor": 16.3, "classical_barrier_to_nonradiative_capture_eV": 3.05, "emission_peak_if_radiative_eV": 4.28, "emission_width_at_300_K_eV": 0.9}}, "structure": {"cell": {"a": 5.513, "b": 7.535, "c": 7.77, "beta": 108.78}, "sites": [["Na", "2e", 0, 0.066, 0.25], ["B", "2f", 0.5, 0.5457, 0.25], ["S", "4g", 0.3685, 0.2746, 0.0051], ["O", "4g", 0.1628, 0.1535, 0.9927], ["O", "4g", 0.3224, 0.4422, 0.1038], ["O", "4g", 0.3257, 0.3406, 0.8111], ["O", "4g", 0.3747, 0.2121, 0.4131]], "relaxed_in": "r²SCAN", "starting_structure": "a calculated one from the Materials Project"}, "ground_state": {"method": "r²SCAN", "program": "our DFT code", "energy_above_hull_meV_per_atom": 0, "magnetic_order": "none"}, "notes_on_the_results": {"notes": ["Aligned by the mean electrostatic potential, HSE06's valence-band top lies 0.87 eV below r²SCAN's, and its conduction-band bottom 0.36 eV above r²SCAN's, whose gap is 7.01 eV with the supercell's settings. Unless it is said below, a deep level stays put while those edges move, so its depth changes by that edge's shift.", "At the level (0/−1) the hole is localised on a pair of O that were 2.43 Å apart. Its energy is taken from the orbital that it empties, in the distorted cell with that orbital filled, since r²SCAN would spread it out, and moves with the valence-band top from r²SCAN to HSE06. It isn't known whether the defect can turn positive, since no starting structure put a second hole into the first one's distortion.", "At a charge of −1, it has 4 O at 1.61 Å, where B had 4 O at 1.47 Å. At a charge of 0 the defect has the localised hole. It is shared by two O, which close from 2.43 to 2.24 Å and hold 48% and 45% of its orbital.", "At a charge of 0 the defect can capture an electron from the conduction-band bottom, which frees 5.79 eV. The atoms then move, by 3.3 amu^½ Å in mass-weighted distance, and give 1.50 eV to phonons, so the emission peaks at 4.28 eV. Of that relaxation, 0.39 eV is the correction for the cell's size, mostly for the ions' polarisation beyond it. The motion and its forces are only those within the cell. By the forces that set off that motion, the phonons' mean energy is 92 meV, and so the Huang–Rhys factor is 16. That makes the band 0.88 eV wide at half its height in the cold, and 0.90 eV at 300 K. The two states' parabolas cross 3.1 eV up, which is the classical barrier to capture without light. Any error in HSE06's gap passes into these energies. Stiff modes rule the phonons' mean energy, so the Huang–Rhys factor is a lower bound. The electron is taken from its band's edge, though by this method it first traps itself in this crystal, by 2.86 eV, which would lower the zero-phonon line by as much. In our tests in GaN, this method's emission peaks were 0.15 to 0.9 eV too low.", "By this method a hole also traps itself in the perfect crystal, by 1.14 eV, so no more than the rest of its depth binds it to the defect.", "O₂ is taken as no richer than at 1000 K and 1 bar, and all else is at 0 K. With the Fermi level less than 4.79 eV below the conduction-band bottom its energy is below zero, so it would form until it had pushed the Fermi level back.", "Only the nearest neighbours are listed, so longer bonds may be left out. HSE06 often makes so wide a gap too narrow, by a few tenths of an eV or, in the widest, by over 2 eV, so levels may lie further from one edge or both than is given, and one just inside the true gap may be missed. The edges' error also passes into the formation energies of charged states, and of those with a shallow or localised carrier."]}, "run_times": {"this_property": ["Our DFT code, r²SCAN single point (24 atoms, 36 k-points): 21 s on 4 vCPUs (Intel Xeon).", "Our DFT code, HSE06 single point (24 atoms, 20 k-points): 26 s on 16 vCPUs (AMD EPYC).", "Our DFT code, r²SCAN single point with band energies (24 atoms, 72 k-points, bands at 4 k-points): 4 s on 16 vCPUs (AMD EPYC).", "Our DFT code, r²SCAN DFPT Γ-point phonons, permittivity and Born charges with their ground state (24 atoms, 36 k-points, further k-points of its own for the field's response): 44 s on 16 vCPUs (AMD EPYC).", "pydefect, finite-size charge corrections, 18 runs: 2 to 4 s each on 4 vCPUs (Intel Xeon), summing to 44 s.", "Its runs, timed or not, include those on the perfect crystal, and any on an element, but not those behind its hull of competing phases."]}}